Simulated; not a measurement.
{"formula": "HgCdTe2", "space_group": "P3m1", "property": "Pockels effect", "method": {"name": "r²SCAN perturbation theory for χ⁽²⁾, the Raman tensors and the Born charges, and r²SCAN+rVV10 finite displacements for the vibrations at Γ, in a clamped cell at 0 K and at low optical frequency", "program": "The DFT code, with our own scripts for combining those by Veithen, Gonze and Ghosez's formula", "known_error": "The error of these figures isn't known, since our tests against measurement counted no such run."}, "notes": ["The remaining notes are on the crystal's structure and ground state.", "With spin–orbit coupling a gap in r²SCAN+rVV10 is usually too narrow, so it needn't be nearer the real one than the gap without."], "caution": "Some of these results are doubtful; see the notes after them.", "values": {"largest_r_pm_per_V": null, "largest_n3r_pm_per_V": null, "largest_n3r_over_the_permittivity_along_the_field_pm_per_V": null}, "structure": {"cell": {"a": 4.606, "c": 7.556}, "sites": [["Hg", "1a", 0, 0, 0], ["Cd", "1b", "1/3", "2/3", 0.4985], ["Te", "1a", 0, 0, 0.3747], ["Te", "1b", "1/3", "2/3", 0.8731]], "relaxed_in": "r²SCAN+rVV10", "starting_structure": "a calculated one from the Open Quantum Materials Database"}, "ground_state": {"method": "r²SCAN+rVV10", "program": "dft", "energy_above_hull_meV_per_atom": 9, "magnetic_order": "none"}, "notes_on_the_results": {"notes": ["This run failed a check, so its figures are only in these notes, as calculated, and aren't given as values. In r²SCAN+rVV10 the gap is only 0.21 eV, under our limit of 0.3 eV, below which a response of third order may be far off. In r²SCAN+rVV10 the least direct gap is only 0.21 eV, under our limit of 0.7 eV, below which a response of third order depends strongly on the gap, and may not be converged. In r²SCAN+rVV10 the least direct gap is only 0.21 eV, under our limit of 0.3 eV, below which the response to a field may not be converged.", "The electrons' response keeps r²SCAN's own gap, which is about 0.2 eV on its k-mesh, though a mesh can miss the band edges. The cell is clamped, as above its acoustic resonances, so the part that a piezoelectric strain adds is left out.", "r in pm/V, with its electrons' and its ions' parts in brackets, and x along a and z along c: r₃₃ = −22.1 (−20.2, −1.96), r₅₁ = −6.62 (−6.16, −0.46), r₁₃ = −4.97 (−5.60, +0.62), r₂₂ = −1.42 (−3.35, +1.93), and symmetry gives the rest.", "The largest coefficient for any polarisation of the light and direction of the field is 22.1 pm/V, for light polarised along c and a field along c. The clamped permittivity along that field is 14.6.", "Of that coefficient, taken as positive, the electrons give +20.2 pm/V and the ions +1.96. The ions' largest parts come from the vibrations at 125 cm⁻¹ (+1.64 pm/V, with its kinetic energy 62% on Te and 29% on Cd) and 144 cm⁻¹ (+0.55 pm/V, with 69% on Te and 29% on Cd).", "The electrons' refractive index n at low frequency is 3.314 for light polarised across c and 3.157 along it. A field E changes the refractive index n by −n³rE/2.", "The product n³r reaches 696 pm/V, for about the same light and field as r.", "The ratio of n³r to the clamped permittivity along the field reaches 47.7 pm/V, for about the same light and field as r.", "Spin–orbit coupling, which this response leaves out, closes the crystal's calculated gap, and if it closes the real one these values don't hold.", "The remaining notes are on the crystal's structure and ground state.", "In r²SCAN+rVV10, a gap as narrow as this crystal's is often half the real one, or less."]}, "run_times": {"this_property": ["r²SCAN DFPT Raman tensors and χ⁽²⁾ with their ground state (4 atoms, 75 k-points, 600-point k-mesh for the density and further k-points of its own for the field's response): 7.5 min on 16 vCPUs (AMD EPYC).", "r²SCAN+rVV10 finite-difference Γ-point phonons with their ground state (4 atoms, 320 k-points): 25 s on 16 vCPUs (AMD EPYC).", "r²SCAN DFPT permittivity and Born charges with their ground state (4 atoms, 320 k-points, 1,183-point k-mesh for the density and further k-points of its own for the field's response): 22 s on 16 vCPUs (AMD EPYC).", "Together these used 2.2 vCPU-hours."]}}